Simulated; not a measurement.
{"material": "amorphous Mo₇₀Co₃₀", "nominal_atomic_percent": {"Co": 30.0, "Mo": 70.0}, "how_its_cells_were_made": "The learned potential PET-OMat-S 1.0 cooled 6 melts of about 100 atoms (starting temperature 1900 to 2100 K) at 15 to 17 K/ps, with its pressure corrected to DFT's, to 45% of their starting temperature, and then to 300 K in a few ps. VASP, in r²SCAN at one k-point, with collinear spin from a ferromagnetic start, then relaxed each glass's atoms and volume at 0 K. So fast a quench leaves more disorder than a real glass has, and the composition may really crystallise or unmix.", "cell": "Number 6 of 6. One cell's values scatter about the glass's.", "atoms_in_the_cell": {"Co": 30, "Mo": 70}, "structure": {"method": "A learned potential's quench, relaxed in r²SCAN by VASP.", "cubic_cell_side_angstrom": 11.275, "positions_angstrom": {"Co": [[0.47, 8.71, 5.89], [9.76, 3.28, 3.37], [10.17, 10.58, 2.39], [2.79, 8.77, 5.08], [4.46, 5.52, 7.42], [4.5, 2.79, 3.9], [0.92, 4.42, 2.83], [5.79, 3.71, 2.07], [5.61, 2.42, 0.09], [7.08, 0.38, 0.27], [11.21, 7.77, 8.03], [6.57, 4.72, 11.04], [9.28, 6.36, 7.84], [0.93, 3.23, 9.01], [3.15, 1.77, 5.58], [7.89, 6.66, 4.13], [10.02, 9.91, 4.78], [5.88, 0.89, 9.53], [3.58, 8.28, 9.19], [3.75, 10.76, 6.22], [7.97, 4.71, 2.84], [6.84, 7.62, 11.0], [9.21, 8.42, 3.08], [9.54, 2.41, 5.87], [10.87, 2.06, 1.69], [8.66, 1.14, 2.26], [4.1, 6.56, 5.34], [6.76, 8.22, 2.92], [11.06, 11.17, 6.58], [4.04, 10.71, 8.7]], "Mo": [[4.02, 4.61, 0.2], [0.2, 9.64, 0.54], [7.54, 8.83, 5.41], [1.99, 9.54, 7.58], [7.81, 2.56, 9.85], [7.31, 7.94, 8.39], [1.54, 11.0, 4.88], [10.52, 1.01, 4.14], [2.38, 7.01, 7.14], [5.43, 3.59, 6.13], [9.37, 9.36, 7.37], [9.9, 7.17, 5.58], [1.28, 0.25, 1.95], [9.75, 3.87, 7.94], [8.44, 0.25, 6.01], [10.22, 1.34, 8.43], [0.02, 5.59, 9.95], [5.77, 9.6, 10.12], [2.4, 10.17, 10.41], [8.68, 5.53, 10.27], [9.64, 0.53, 11.25], [2.74, 4.42, 5.2], [8.23, 6.71, 1.45], [11.09, 10.29, 9.15], [4.68, 1.45, 7.48], [0.78, 2.37, 6.34], [3.89, 7.7, 0.26], [0.42, 8.74, 3.27], [4.11, 7.39, 3.11], [2.69, 5.6, 9.52], [10.27, 4.69, 1.24], [5.95, 1.09, 2.38], [5.88, 0.71, 5.18], [3.3, 2.05, 9.93], [3.46, 2.3, 1.59], [0.56, 5.32, 7.33], [1.03, 1.14, 10.71], [5.51, 9.64, 1.58], [8.35, 4.6, 5.53], [9.4, 8.15, 10.05], [10.3, 6.06, 3.38], [5.16, 9.45, 4.49], [1.86, 0.78, 7.97], [4.23, 0.16, 0.34], [6.37, 10.52, 7.42], [1.62, 6.42, 1.36], [5.32, 6.52, 9.49], [3.76, 0.18, 3.51], [10.29, 3.07, 10.58], [5.8, 5.12, 4.12], [3.37, 4.85, 2.69], [5.15, 3.61, 9.16], [5.73, 6.23, 1.57], [11.11, 4.36, 5.12], [1.25, 7.86, 10.07], [2.91, 3.53, 7.62], [10.56, 7.35, 0.88], [4.76, 8.47, 7.12], [7.39, 2.56, 4.13], [1.52, 3.76, 0.36], [7.42, 2.24, 7.34], [2.78, 9.36, 2.24], [1.67, 2.31, 3.56], [8.14, 10.91, 9.24], [7.99, 3.02, 1.06], [6.56, 6.56, 6.29], [8.3, 9.54, 0.85], [1.55, 6.64, 4.35], [7.12, 4.85, 8.19], [7.81, 10.6, 3.47]]}}, "density": {"method": "The volume that VASP's r²SCAN gave after the learned potential's quench.", "known_error": "Against 31 measured amorphous metals it was 3% high on average, and its root-mean-square error in a change was 9%.", "g_per_cm3": 9.83}}